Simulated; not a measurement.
{"property": "hyperfine couplings of a paramagnetic defect, as ESR and ENDOR would see them", "host": "cubic BN", "formula": "BN", "defect": "vanadium (V, which isn't a vacancy) on a site of B", "symbol": "V_B", "charge": 1, "spin_S": "1/2", "method": "Every coupling is calculated by DFT, and not measured, in the plane-wave PAW program VASP 6.6.1 (a patched build), with the tensors as in Szász, Hornos, Marsman and Gali (Phys. Rev. B 88, 075202). Each is under its method's name: the screened hybrid HSE06; DD-PBE0, an unscreened hybrid with a share of 1/ε∞ = 0.224 of exact exchange (with ε∞ from r²SCAN in our DFT code); the meta-GGA r²SCAN; or the GGA PBEsol. With less exact exchange a trapped carrier tends to spread further. The cell has 216 sites, on r²SCAN's lattice from our DFT code, with the Γ point alone, a cutoff of 400 eV and the PAW files B, N and V_pv. The starting structure and the spin came from an earlier search over sites, shapes and spins, in r²SCAN and HSE06 in our DFT code. HSE06 relaxed it at that spin, aiming at forces under 0.05 eV/Å. Each method was then made self-consistent at that one structure and spin, from HSE06's orbitals. The contact term includes VASP's perturbative term for the core's polarisation at B, N and V, which VASP finds with a GGA's potential in every method. The calculation is scalar-relativistic, with no spin–orbit coupling, and so has no g shift and no orbital term. It has no vibrations either. Nuclear spins, moments and abundances are from EasySpin's table, after Stone (IAEA INDC(NDS)-0658 and 0650). For V the quadrupole moment is from Stone's later table (INDC(NDS)-0833).", "lab_check": "For transition-metal guests' own nuclei, the method missed its check against 28 measured couplings: HSE06's median error in a coupling's size was 39%, with 8 within 30%. DD-PBE0's was 39%, r²SCAN's 51% and PBEsol's 48%. Even the 16 d³ and d⁵ ions of V to Fe, which have little orbital moment, were all too small in size in HSE06, by 30 to 57%. The 5 d⁷ and d⁸ ions of Co, Ni and Cu, whose orbital term is left out, were all too large, by 15 to 216%. For nuclei other than transition-metal guests' own, the method passed its check against 73 measured couplings of 45 centres: HSE06's median error in a coupling's size was 7%, with 65 within 30%. DD-PBE0's was 7%, r²SCAN's 10% and PBEsol's 19%. HSE06's median error in 16 measured quadrupole couplings' sizes was 8%, and 58 of 71 centres had the point group of their source's model. Signs weren't checked, and many of the measured values were read from abstracts or from others' tables. Another 8 measured centres have no finished calculation.", "known_error": "In tests in HSE06 on a few centres, the largest coupling of the atom with the most spin changed by up to 7% in a cell twice as large (5 centres, in SiC, AlN, Si₃N₄ and HfO₂), by up to 3% with a higher cutoff and finer grids (9 centres), and by under 1% when relaxed further (10). In the first two of those tests, weaker couplings changed by up to 11% and 6%. All of those were at the Γ point. For five more centres in smaller cells of InGaZnO₄, In₂O₃ and ZnO, three of them at a mean-value point, the higher cutoff and finer grids changed none by over 4%. In narrower gaps the spin reaches further, and the errors are larger: for Se⁺ in Si, in PBEsol, 512 sites on a mesh changed the nearest Si's coupling by about 20%, and a weaker one by over a factor of two. Each PAW file was tested on a few small radicals or free ions, against all-electron X2C in PySCF in the same functional, with the coupling's operator by our own code. Each isotope below has VASP's error in a for the worst test with s-like spin, and for the worst with pure p or d spin, whose a comes from polarisation alone, where there was such a test. Those errors are percentages of the all-electron HSE06 value, and a positive one lies on the side away from zero. With p or d spin, much of r²SCAN's and PBEsol's difference from HSE06 in a is this error in the core's treatment, so b and the atoms' spins compare the functionals more fairly. The field gradients weren't tested in that way. Quadrupole couplings of B, Zn, Ga, Ge and In may be somewhat off. Searching 47 defects again, with three times the random moves, found a state that was over 0.1 eV lower at 5 of their 154 stable charges (3%), all in oxides.", "definitions": "Couplings are for H = S·A·I, with the state's whole spin S, and include the sign of the isotope's magnetic moment. The isotropic part a is the contact term. The axial part b is half of the dipolar principal value of largest size, so an axial tensor has a + 2b along its axis and a − b across it. At g = 2, 28.0 MHz splits a line by 1 mT. Vzz is the electric field gradient's principal value of largest size, and η is |Vxx − Vyy|/|Vzz|. In the methods other than HSE06, b and Vzz are from the principal values whose axes lie nearest to HSE06's. An atom's spin is the net spin, in electrons, of all the space that is nearer to it than to any other atom, so a vacancy's is shared among its neighbours. The parts by angular momentum are those within its PAW sphere, which misses much of a diffuse orbital and can take in some of a neighbour's. Places are in Å from the defect's middle. They and the axes are in the Cartesian frame of the primitive cell below. A small v is a vacancy.", "notes": ["In PBEsol a level is partly filled, or a filled one lies above an empty one, so there the state isn't a gapped ground state at this spin.", "In DD-PBE0, HSE06, PBEsol and r²SCAN VASP's core term at a nucleus of V was far from what its d spin would give, or differed too much between the methods, so that contact term isn't given.", "Spin lies in the d shell of V. Except in high-spin d⁵ and octahedral d³, the missing orbital term can change its couplings by up to a factor of three, or even their sign."], "structure_in_HSE06": {"in_words": "One V lies on a 4-fold site of B, with 4 N at 1.79 Å.", "atoms_as_element_x_y_z_spin": ["V 0.00 0.00 0.00 0.94", "N -1.05 1.02 -1.02 0.00", "N 1.05 -1.02 -1.02 0.00", "N 1.05 1.02 1.02 0.00", "N -1.05 -1.02 1.02 0.00"]}, "spin_on_all_atoms_by_element": {"HSE06": {"B": 0.07, "N": -0.01, "V": 0.94}, "DD-PBE0": {"B": 0.07, "N": -0.01, "V": 0.94}, "r²SCAN": {"B": 0.08, "N": 0.0, "V": 0.92}, "PBEsol": {"B": 0.08, "N": 0.02, "V": 0.9}}, "isotopes": {"⁵¹V": {"I": "7/2", "γ/2π_MHz/T": 11.213, "Q_barn": -0.052, "natural_abundance_percent": 99.75, "tests_on_radicals": {"with pure d spin": {"all_electron_a_in_HSE06_MHz": -278, "VASP's_error_percent": {"HSE06": 1, "PBEsol": 5}}}}, "¹¹B": {"I": "3/2", "γ/2π_MHz/T": 13.663, "Q_barn": 0.04059, "natural_abundance_percent": 80.1, "tests_on_radicals": {"with s-like spin": {"all_electron_a_in_HSE06_MHz": 375, "VASP's_error_percent": {"HSE06": 1, "r²SCAN": 2, "PBEsol": 4}}, "with pure p spin": {"all_electron_a_in_HSE06_MHz": -22.0, "VASP's_error_percent": {"HSE06": 99, "r²SCAN": -81, "PBEsol": 5}}, "VASP's_error_in_b_in_HSE06_percent": 2}}, "¹⁴N": {"I": "1", "γ/2π_MHz/T": 3.078, "Q_barn": 0.02044, "natural_abundance_percent": 99.632, "tests_on_radicals": {"with s-like spin": {"all_electron_a_in_HSE06_MHz": 127, "VASP's_error_percent": {"HSE06": 2, "r²SCAN": 13, "PBEsol": 5}}, "with pure p spin": {"all_electron_a_in_HSE06_MHz": 26.2, "VASP's_error_percent": {"HSE06": 6, "r²SCAN": 67, "PBEsol": 22}}, "VASP's_error_in_b_in_HSE06_percent": 3}}}, "about_the_shells": "No symmetry was imposed on the runs. The approximate point group has those of the crystal's operations that keep the nearby atoms within 0.07 Å (0.2 Å in a flexible network, if its bonds match), and the main spins and their couplings within 15%, in HSE06 or on a mesh if one was run. Spins and tensors are averaged over it, since the supercell and its k-point often have less symmetry than the defect. Where they split like nuclei by more than that, the group found is too low. A shell is the nuclei of one element that lie about as far from the defect's middle and whose principal values match within about 5% of the largest, by symmetry or by chance. Its values are their mean, and its place, neighbours and axis are those of one of them. Only the defect's own atoms, those with the most spin and the most strongly coupled are given, and none that lies nearly as close to the defect's image in the next cell. The values are for one frozen structure, whose spin can be gathered on fewer atoms than ESR finds. A real centre that hops or tunnels between like distortions shows their average, and one on another of the host's sites may differ.", "approximate_point_group": "D2d", "shells": [{"nucleus": "⁵¹V", "count": 1, "role": "the defect's own and the one with the most spin in HSE06", "place_Å": "0.00 0.00 0.00", "neighbours": "4 N at 1.79 Å", "spin_on_each_atom": {"HSE06": 0.943, "DD-PBE0": 0.937, "r²SCAN": 0.923, "PBEsol": 0.898}, "spin_in_its_sphere_in_HSE06": {"s": 0.008, "p": 0.001, "d": 0.952}, "axial_b_MHz": {"HSE06": -101, "DD-PBE0": -101, "r²SCAN": -91.4, "PBEsol": -63.8}, "axis_of_b_in_HSE06": "1.00 0.00 0.00", "quadrupole_coupling_eQVzz/h_MHz": {"HSE06": -9.4, "DD-PBE0": -9.33, "r²SCAN": -8.46, "PBEsol": -5.28}, "η_in_HSE06": 0.0}, {"nucleus": "¹¹B", "count": 8, "place_Å": "1.86 -1.86 0.00", "from_the_nearest_atom_with_the_most_spin_Å": 2.63, "neighbours": "4 N at 1.53 to 1.57 Å", "spin_on_each_atom": {"HSE06": 0.008, "DD-PBE0": 0.008, "r²SCAN": 0.009, "PBEsol": 0.008}, "spin_in_its_sphere_in_HSE06": {"s": 0.002, "p": 0.005}, "isotropic_a_MHz": {"HSE06": 11.3, "DD-PBE0": 11.5, "r²SCAN": 13.4, "PBEsol": 11.4}, "core's_part_of_a_in_HSE06_MHz": -0.7, "axial_b_MHz": {"HSE06": 1.69, "DD-PBE0": 1.7, "r²SCAN": 1.71, "PBEsol": 1.63}, "principal_values_in_HSE06_MHz": [14.7, 9.86, 9.4], "axis_of_b_in_HSE06": "0.74 -0.63 0.22", "quadrupole_coupling_eQVzz/h_MHz": {"HSE06": -0.44, "DD-PBE0": -0.44, "r²SCAN": -0.45, "PBEsol": -0.42}, "η_in_HSE06": 0.61}, {"nucleus": "¹⁴N", "count": 4, "place_Å": "1.05 -1.02 -1.02", "from_the_nearest_atom_with_the_most_spin_Å": 1.79, "neighbours": "3 B at 1.55 to 1.57 Å and 1 V at 1.79 Å", "spin_on_each_atom": {"HSE06": -0.001, "DD-PBE0": 0.0, "r²SCAN": 0.002, "PBEsol": 0.006}, "spin_in_its_sphere_in_HSE06": {"s": -0.002, "p": -0.014}, "isotropic_a_MHz": {"HSE06": -4.28, "DD-PBE0": -4.17, "r²SCAN": -3.48, "PBEsol": -3.63}, "core's_part_of_a_in_HSE06_MHz": 1.04, "axial_b_MHz": {"HSE06": 1.04, "DD-PBE0": 1.02, "r²SCAN": 0.98, "PBEsol": 0.75}, "principal_values_in_HSE06_MHz": [-5.73, -4.9, -2.2], "axis_of_b_in_HSE06": "0.00 -0.71 0.71", "quadrupole_coupling_eQVzz/h_MHz": {"HSE06": -1.27, "DD-PBE0": -1.28, "r²SCAN": -1.31, "PBEsol": -1.29}, "η_in_HSE06": 0.44}, {"nucleus": "¹¹B", "count": 4, "place_Å": "0.00 -1.85 -1.85", "from_the_nearest_atom_with_the_most_spin_Å": 2.62, "neighbours": "4 N at 1.54 to 1.57 Å", "spin_on_each_atom": {"HSE06": 0.0, "DD-PBE0": 0.0, "r²SCAN": 0.0, "PBEsol": 0.002}, "isotropic_a_MHz": {"HSE06": -0.07, "DD-PBE0": -0.1, "r²SCAN": 0.1, "PBEsol": 2.51}, "core's_part_of_a_in_HSE06_MHz": 0.02, "axial_b_MHz": {"HSE06": 1.3, "DD-PBE0": 1.29, "r²SCAN": 1.24, "PBEsol": 1.28}, "principal_values_in_HSE06_MHz": [2.52, -1.58, -1.14], "axis_of_b_in_HSE06": "-0.06 0.71 0.71", "quadrupole_coupling_eQVzz/h_MHz": {"HSE06": 0.58, "DD-PBE0": 0.58, "r²SCAN": 0.6, "PBEsol": 0.55}, "η_in_HSE06": 0.83}, {"nucleus": "¹¹B", "count": 4, "place_Å": "0.00 -3.62 0.00", "from_the_nearest_atom_with_the_most_spin_Å": 3.62, "neighbours": "4 N at 1.56 to 1.57 Å", "spin_on_each_atom": {"HSE06": 0.0, "DD-PBE0": 0.0, "r²SCAN": 0.0, "PBEsol": 0.0}, "isotropic_a_MHz": {"HSE06": 0.19, "DD-PBE0": 0.19, "r²SCAN": 0.23, "PBEsol": 0.2}, "core's_part_of_a_in_HSE06_MHz": 0.0, "axial_b_MHz": {"HSE06": 0.6, "DD-PBE0": 0.6, "r²SCAN": 0.6, "PBEsol": 0.59}, "principal_values_in_HSE06_MHz": [1.39, -0.43, -0.4], "axis_of_b_in_HSE06": "0.00 1.00 0.00", "quadrupole_coupling_eQVzz/h_MHz": {"HSE06": -0.12, "DD-PBE0": -0.12, "r²SCAN": -0.12, "PBEsol": -0.11}}, {"nucleus": "¹¹B", "count": 2, "place_Å": "3.62 0.00 0.00", "from_the_nearest_atom_with_the_most_spin_Å": 3.62, "neighbours": "4 N at 1.56 to 1.57 Å", "spin_on_each_atom": {"HSE06": 0.0, "DD-PBE0": 0.0, "r²SCAN": 0.0, "PBEsol": 0.0}, "isotropic_a_MHz": {"HSE06": 0.03, "DD-PBE0": 0.03, "r²SCAN": 0.06, "PBEsol": 0.08}, "core's_part_of_a_in_HSE06_MHz": 0.0, "axial_b_MHz": {"HSE06": 0.54, "DD-PBE0": 0.54, "r²SCAN": 0.53, "PBEsol": 0.54}, "principal_values_in_HSE06_MHz": [1.1, -0.51, -0.5], "axis_of_b_in_HSE06": "1.00 0.00 0.00", "quadrupole_coupling_eQVzz/h_MHz": {"HSE06": -0.13, "DD-PBE0": -0.13, "r²SCAN": -0.13, "PBEsol": -0.12}}, {"nucleus": "¹¹B", "count": 8, "place_Å": "-1.81 3.62 -1.81", "from_the_nearest_atom_with_the_most_spin_Å": 4.44, "neighbours": "4 N at 1.55 to 1.57 Å", "spin_on_each_atom": {"HSE06": 0.0, "DD-PBE0": 0.0, "r²SCAN": 0.0, "PBEsol": 0.0}, "isotropic_a_MHz": {"HSE06": 0.27, "DD-PBE0": 0.27, "r²SCAN": 0.34, "PBEsol": 0.3}, "core's_part_of_a_in_HSE06_MHz": 0.0, "axial_b_MHz": {"HSE06": 0.28, "DD-PBE0": 0.28, "r²SCAN": 0.28, "PBEsol": 0.28}, "principal_values_in_HSE06_MHz": [0.82, -0.05, 0.02], "axis_of_b_in_HSE06": "-0.35 0.86 -0.38", "quadrupole_coupling_eQVzz/h_MHz": {"HSE06": -0.17, "DD-PBE0": -0.17, "r²SCAN": -0.18, "PBEsol": -0.17}}, {"nucleus": "¹¹B", "count": 8, "place_Å": "-3.63 0.00 -3.62", "from_the_nearest_atom_with_the_most_spin_Å": 5.13, "neighbours": "4 N at 1.55 to 1.56 Å", "spin_on_each_atom": {"HSE06": 0.0, "DD-PBE0": 0.0, "r²SCAN": 0.0, "PBEsol": 0.0}, "isotropic_a_MHz": {"HSE06": 0.33, "DD-PBE0": 0.34, "r²SCAN": 0.45, "PBEsol": 0.4}, "core's_part_of_a_in_HSE06_MHz": -0.02, "axial_b_MHz": {"HSE06": 0.17, "DD-PBE0": 0.17, "r²SCAN": 0.17, "PBEsol": 0.16}, "principal_values_in_HSE06_MHz": [0.66, 0.23, 0.09], "axis_of_b_in_HSE06": "0.70 0.06 0.71", "quadrupole_coupling_eQVzz/h_MHz": {"HSE06": -0.08, "DD-PBE0": -0.08, "r²SCAN": -0.09, "PBEsol": -0.08}}], "agreement_between_methods": {"about": "Each is against HSE06. The overlap is 1 − Σ|s − s′|/Σ(|s| + |s′|) over all atoms, and is 1 where their spins are the same. The counts and the mean are over the shells above that have a principal value of 5 MHz or more in HSE06, and the mean is of the changes' sizes, in the principal value whose axis lies nearest to that of HSE06's largest. DD-PBE0 has nearly HSE06's share of exact exchange in this host, so their agreement is little test.", "DD-PBE0": {"overlap_of_the_atoms'_spins": 0.99, "shells_with_the_same_sign_of_a": "2 of 2", "same_strongest_shell": true, "mean_change_in_the_largest_principal_value_percent": 2}, "r²SCAN": {"overlap_of_the_atoms'_spins": 0.98, "shells_with_the_same_sign_of_a": "2 of 2", "same_strongest_shell": true, "mean_change_in_the_largest_principal_value_percent": 15}, "PBEsol": {"overlap_of_the_atoms'_spins": 0.96, "shells_with_the_same_sign_of_a": "2 of 2", "same_strongest_shell": true, "mean_change_in_the_largest_principal_value_percent": 10}}, "host_crystal": {"space_group": "F-43m", "primitive_cell_Å": ["1.8049 -1.8049 0.0000", "-1.8049 0.0000 -1.8049", "1.8049 1.8049 0.0000"], "supercell_matrix": [[-3, 0, 3], [-3, 0, -3], [-3, -6, -3]], "nearest_image_Å": 10.8}, "run_times": ["a rough start in PBEsol or PBEsol+U, an HSE06 relaxation, and the couplings in HSE06 and then in the three other methods, in VASP (216 atoms): 2,924 s on 16 vCPUs (AMD EPYC)."]}